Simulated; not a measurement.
{"formula": "MgCo2Mn4O12", "space_group": "C2", "property": "a calculation that gave no result", "of": {"calculation": "magnetocrystalline anisotropy", "settings": {"functional": "r2SCAN", "self-consistent": false}}, "method": {"name": "magnetocrystalline anisotropy, for the crystal as relaxed in r²SCAN+U+rVV10 (U = 2.3 eV on Co and 1.7 eV on Mn)", "program": "dft"}, "notes": ["The remaining notes are on the crystal's structure and ground state.", "In our tests on oxides, the gap in r²SCAN with a U missed measured ones by 0.5 eV on average, and was about as often too wide as too narrow.", "r²SCAN+U+rVV10 can choose the wrong magnetic order, or give one to a crystal that really has none."], "caution": "The crystal's structure or ground state is in some doubt; see the notes after the results.", "structure": {"cell": {"a": 8.466, "b": 4.876, "c": 9.597, "beta": 99.4}, "sites": [["Mg", "2a", 0, -0.003, 0], ["Co", "4c", 0.2066, 0.1588, 0.2614], ["Mn", "4c", 0.0396, 0.6557, 0.2657], ["Mn", "4c", 0.128, 0.1585, 0.7346], ["O", "4c", 0.018, 0.3148, 0.1541], ["O", "4c", 0.0576, 0.9914, 0.3629], ["O", "4c", 0.1084, 0.4914, 0.6371], ["O", "4c", 0.1403, 0.8317, 0.8463], ["O", "4c", 0.1803, 0.8276, 0.1541], ["O", "4c", 0.2248, 0.4923, 0.3629]], "relaxed_in": "r²SCAN+U+rVV10 (U = 2.3 eV on Co and 1.7 eV on Mn)", "starting_structure": "a calculated one from the Alexandria database"}, "ground_state": {"method": "r²SCAN+U+rVV10", "program": "dft", "energy_above_hull_meV_per_atom": 87, "magnetic_order": "ferromagnetic", "kind_of_order_is_decided_in_this_method": false}, "notes_on_the_results": {"notes": ["The anisotropy is not settled, since the spins' response to spin–orbit coupling comes out unstable. An unstable response may be the method's fault, or the calculated collinear order may be no minimum.", "The remaining notes are on the crystal's structure and ground state.", "Another structure of this formula, one from the Materials Project in space group P1, lies 10 meV per atom below the crystal.", "The magnetic order is undecided, since the lowest states are too close to rank with confidence.", "The gap depends on the order: in r²SCAN+U+rVV10 and on the same k-points, another state, with opposed spins and no net moment, has a gap that is 0.09 eV wider."]}, "run_times": {"this_calculation": ["r²SCAN single point with force-theorem magnetic anisotropy, stopped by an error, 3 runs (19 atoms, 50 k-points, spin-polarised): 55 to 81 s each on 16 vCPUs (AMD EPYC), summing to 3.3 min."]}}